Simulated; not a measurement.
{"formula": "Bi2ZnTiO6", "space_group": "P4mm", "property": "effective masses", "method": {"name": "r²SCAN+rVV10 without spin–orbit coupling or phonons, as the bare bands' conductivity masses, averaged over each edge's carriers at 300 K", "program": "The DFT code and BoltzTraP2 26.3.1"}, "notes": ["A carrier's mass is the harmonic mean over directions.", "The distance to the next band is the least at one k-point, among the states within 0.1 eV of the edge.", "Spin–orbit coupling on its heavy atoms can change the masses markedly.", "Values are capped at 50 mₑ. A heavier mass is only rough, and the interpolation's noise can make it far too light.", "The remaining notes are on the crystal's structure and ground state.", "The gap in r²SCAN+rVV10 is typically 20 to 30% too narrow, by our tests.", "With spin–orbit coupling a gap in r²SCAN+rVV10 is usually too narrow, so it needn't be nearer the real one than the gap without."], "caution": "Some of these results are doubtful; see the notes after them.", "values": {"electron_mass_mₑ": 0.44, "electron_masses_by_direction_mₑ": {"in the ab plane": 0.43, "along c": 0.44}, "electron_density_of_states_mass_mₑ": 0.42, "effective_density_of_conduction_states_at_300_K_per_cm3": 6.8e+18, "conduction_bottom_at": "Γ", "distance_to_the_next_conduction_band_eV": 0.17, "hole_mass_mₑ": 1.2, "hole_masses_by_direction_mₑ": {"in the ab plane": 0.83, "along c": "over 50"}, "hole_density_of_states_mass_mₑ": 2.4, "effective_density_of_valence_states_at_300_K_per_cm3": 9.2e+19, "valence_top_at": "A", "distance_to_the_next_valence_band_eV": 1.35}, "structure": {"cell": {"a": 3.748, "c": 9.48}, "sites": [["Bi", "1a", 0, 0, 0], ["Bi", "1a", 0, 0, 0.468], ["Zn", "1b", 0.5, 0.5, 0.2083], ["Ti", "1b", 0.5, 0.5, 0.6852], ["O", "1b", 0.5, 0.5, 0.4124], ["O", "1b", 0.5, 0.5, 0.8644], ["O", "2c", 0.5, 0, 0.1252], ["O", "2c", 0.5, 0, 0.6244]], "relaxed_in": "r²SCAN+rVV10", "starting_structure": "a calculated one from the Materials Project"}, "ground_state": {"method": "r²SCAN+rVV10", "program": "dft", "energy_above_hull_meV_per_atom": 69, "magnetic_order": "none"}, "notes_on_the_results": {"notes": ["Holes, whose edge lies at A: 0.83 mₑ in the ab plane and 14000 along c, with a harmonic mean of 1.24. Their density-of-states mass, with all bands and valleys, is 2.37 mₑ. At the edge's own wavevector, the next band lies 1.35 eV lower. Among the states within 0.1 eV of the edge, that vertical distance is no smaller.", "HSE06 puts the valence top at M, so the holes' masses may differ from these.", "With spin–orbit coupling the valence top is at M, so the holes' masses may differ from these.", "The gap of these bands, 1.12 eV, is well under HSE06's with spin–orbit coupling, 1.95, so their edges may be other states than the real ones, or have other shapes.", "The remaining notes are on the crystal's structure and ground state.", "Another structure of this formula, one from the Materials Project in space group Cm, lies 28 meV per atom below the crystal."], "on_the_method": {"known_error": "These bands' gap is far from HSE06's, which our tests don't cover, and a light band's mass can then be off by a factor of two or more."}}, "run_times": {"this_property": ["r²SCAN+rVV10 single point with band energies, 3 runs (10 atoms, 72 k-points): from 6 s (bands at 1 k-point) to 12 s (bands at 50 k-points) on 4 vCPUs (Intel Xeon), summing to 26 s.", "r²SCAN+rVV10 single point with band energies, 4 runs (10 atoms, 72 k-points): from 9 s to 36 s (both of those: bands at 320 k-points) on 16 vCPUs, summing to 76 s.", "BoltzTraP2, band interpolation and Boltzmann transport (10 atoms, 3 bands, 330 irreducible k-points): 11 s on 4 vCPUs (AMD EPYC).", "Together these used 23 vCPU-minutes."]}}